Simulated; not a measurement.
{"formula": "Lu2Sn2O7", "space_group": "Fd-3m", "property": "Seebeck coefficient against doping and temperature", "of": {"carriers": "electrons"}, "method": {"name": "Boltzmann equation at a constant relaxation time, on HSE06's bands with spin–orbit coupling, as our own script fitted them to its levels and r²SCAN's", "program": "The DFT code and BoltzTraP2 26.3.1"}, "notes": ["BoltzTraP2 interpolated the bands from 46 k-points that symmetry leaves distinct, and misses further points near the edges by about 6 meV.", "Each mass is that of one parabolic band with as many electrons and the same conductivity or Seebeck coefficient.", "While one sign of carrier conducts, the coefficient depends on how the relaxation time changes with energy, and not on its length. The second set of values has scattering in proportion to the density of states, which in doped crystals missed measurements by more, nearly always falling short, and sometimes had the wrong sign.", "The highest power factor is sought among the dopings of 10¹⁷ to 10²¹ per cm³ that give the coefficient the carriers' own sign, and leave the Fermi level within 0.5 eV of the gap.", "Doping only moves the Fermi level in the static crystal's bands, which is crude at 10²¹ per cm³. Phonon drag and polarons are left out, and whether the crystal can be so doped or so heated isn't calculated.", "The remaining notes are on the crystal's structure and ground state.", "The gap in r²SCAN is typically 20 to 30% too narrow, by our tests."], "caution": "Some of these results are doubtful; see the notes after them.", "values": {"net_doping_per_cm3": [1e+18, 1e+19, 1e+20, 1e+21], "seebeck_coefficient_microvolt_per_K": {"300 K": [-352, -168, -47, null], "600 K": [-443, -249, -91, null], "900 K": [-496, -301, -127, null]}, "seebeck_coefficient_with_scattering_by_density_of_states_microvolt_per_K": {"300 K": [-303, -128, -27, null], "600 K": [-393, -202, -57, null], "900 K": [-445, -250, -85, null]}, "conductivity_over_relaxation_time_1e18_per_ohm_m_s": {"300 K": [0.083, 0.82, 7.6, null], "600 K": [0.08, 0.79, 7.4, null], "900 K": [0.077, 0.77, 7.3, null]}, "fermi_level_above_the_conduction_band_bottom_eV": {"300 K": [-0.04, 0.04, 0.22, null], "600 K": [-0.13, 0.0, 0.21, null], "900 K": [-0.25, -0.07, 0.19, null]}, "conductivity_mass_in_electron_masses": {"300 K": [0.34, 0.34, 0.37, null], "600 K": [0.35, 0.36, 0.38, null], "900 K": [0.37, 0.37, 0.39, null]}, "seebeck_mass_in_electron_masses": {"300 K": [0.33, 0.33, 0.34, null], "600 K": [0.34, 0.34, 0.35, null], "900 K": [0.34, 0.34, 0.35, null]}, "highest_power_factor_over_relaxation_time_1e10_W_per_m_K2_s": {"300 K": 2.4, "600 K": 6.6, "900 K": 12}, "doping_at_that_power_factor_per_cm3": {"300 K": 2e+19, "600 K": 5e+19, "900 K": 9e+19}, "seebeck_coefficient_at_that_power_factor_microvolt_per_K": {"300 K": -131, "600 K": -135, "900 K": -137}, "gap_of_these_bands_eV": 4.4}, "structure": {"origin_choice": 2, "cell": {"a": 10.3}, "sites": [["Lu", "16c", 0, 0, 0], ["Sn", "16d", 0.5, 0.5, 0.5], ["O", "8a", 0.125, 0.125, 0.125], ["O", "48f", 0.4098, 0.125, 0.125]], "relaxed_in": "r²SCAN", "starting_structure": "a calculated one from the Materials Project"}, "ground_state": {"method": "r²SCAN", "program": "dft", "energy_above_hull_meV_per_atom": 0, "magnetic_order": "none"}, "notes_on_the_results": {"notes": ["The bands are r²SCAN's, corrected by a fit to HSE06's own levels at 45 k-points. Near the edges the fit misses a point that is left out of it by about 11 meV, on average.", "The bands have a gap of 4.40 eV, against a gap of 3.45 eV in r²SCAN with spin–orbit coupling.", "Within 0.3 eV of their bottom, the conduction bands have minima at Γ (one valley). Near the valence band's top the fit misses one of HSE06's own levels by 61 meV.", "A null Seebeck coefficient at one doping is where the Fermi level would lie over 0.5 eV beyond the gap, which wasn't calculated."], "on_the_method": {"known_error": "In our only tests with gaps over 1 eV in r²SCAN, on three oxides and TiCoSb, whose gaps reach 2.2 eV, it fell short of all 14 measured coefficients, typically by a third."}}, "run_times": {"this_property": ["r²SCAN+SOC single point with band energies, 5 runs (22 atoms, 4×4×4 k-mesh): from 14 s (bands at 4 k-points) to 33 s (bands at 42 k-points) on 16 vCPUs (AMD EPYC), summing to 1.8 min.", "Gaussian-process model of a hybrid's correction to the bands, 4 runs: 1 to 2 s each on 4 vCPUs (AMD EPYC), summing to 6 s.", "HSE06+SOC single point with band energies, 7 runs (22 atoms, 16 k-points, bands at 6 k-points, light settings): 87 s to 1.8 min each on 32 vCPUs (AMD EPYC), summing to 11 min.", "BoltzTraP2, band interpolation and Boltzmann transport (22 atoms, 11 bands, 46 irreducible k-points): 6 s on 4 vCPUs (AMD EPYC).", "BoltzTraP2, band interpolation and search for valleys (22 atoms, 11 bands, 46 irreducible k-points): 3 s on 4 vCPUs (AMD EPYC).", "Together these used 6.6 vCPU-hours."]}}